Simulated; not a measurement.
{"what": "The least recoil energy that knocks F off a surface, as in sputtering and in the ion step of plasma atomic layer etching", "surface": "Si(111), with one F on each top Si atom", "kick": "It's given to the F atom, along the outward normal.", "series": "Other records change the material, its ending, the modifier, its coverage, the kicked atoms or the angle.", "method": "Born–Oppenheimer molecular dynamics in plane-wave PAW DFT, with r²SCAN in VASP, a cutoff of 400 eV and no dipole correction. It has a shifted 2×2 mesh, Gaussian smearing of 0.08 eV, whose free energy it follows, and the PAW files F, H and Si.", "search": "The kicked atoms are given one common velocity, and the rest start still, at 0 K. Velocity Verlet moves them on VASP's forces, with no thermostat and a time step that keeps each move under about 0.1 Å. As bonds stretch, the electrons are solved again from spin-polarised starts, and a lower state is taken. A trial near the threshold then goes back to about where that state became the lower. The energy that it still gains is added to the outward motion of the kicked atoms and their ligands. A trial ends once the leading atom has turned back, or has come clear, with whatever it carries, by 2.5 Å more than the covalent radii's sum and at least 4 Å, or by 0.8 Å less once it's over the whole slab and pulled by under 0.2 eV/Å. One that does neither in 1.6 ps or 700 steps, or that nears the slab's next image, counts as not leaving. One that is clear counts as leaving if it has energy to spare. That is its kinetic energy along the normal, less the binding that remains and the numerical drift of the total energy, of which a hot molecule, or one with atoms that weren't kicked, is charged only its rise's share. The binding comes from the slab and the fragment calculated apart, each neutral and as it stands. Kicks are tried until one that takes it off and one that doesn't lie within 6%. That assumes that a stronger kick never does less, which can fail where the atom runs into others or can take them with it. Where that seemed likely, a weaker kick was tried too.", "limits": "This is one site and one direction, and counts only the first flight. What leaves is taken to be neutral, and the electrons stay in their lowest state that was found. Their total spin is free to change, which a real flight may be too quick for, and would then cost more. There are no vibrations, which would spread the threshold, and no spin–orbit coupling, which would lower it for a heavy open-shell atom. It isn't the ion energy at which sputtering begins, since an ion passes on only part of its energy, and that has to be turned outwards.", "check_against_measurements": "Three thresholds in r²SCAN were checked against electron-beam damage. A threshold's largest part is the energy to free an atom, which was checked by 24 elements' cohesive energies, without zero-point or spin–orbit terms. In r²SCAN those are a mean of 0.36 eV (6%) off, and the differences between elements 0.51 eV (25%), of which 94% have the right sign. The three thresholds meet the marks that were set beforehand, but those differences miss theirs, of 20%, so a comparison between elemental solids is rough. Its bonds to other elements weren't checked.", "slab": "F₉H₉Si₅₄, over 115 Å². The slab was cut from the bulk crystal, with 3 bilayers and an H-capped back. The lowest bilayer and its H are held. The full, ordered layer is an idealised ending. Its lattice is r²SCAN+rVV10's, from our DFT code. Its free atoms were relaxed in r²SCAN in VASP, to a largest force of 0.04 eV/Å.", "threshold_in_r²SCAN": {"eV": 6.66, "between_eV": [6.427, 6.78], "found": "where the spare energy vanishes, by interpolation", "the_F_leaves_just_above_it_as": "F", "ratio_to_the_frozen_removal_energy": 1.16}, "the_kicked_atoms": {"about": "In r²SCAN, before the kick. Bonds are judged by distance, up to 1.25 times the covalent radii's sum, but none is counted between a compound's cations, and only one for an H on a non-metal. Bader's charges scatter by about 0.1 e between like atoms, and divide a bond between the host's own atoms unreliably.", "kicked_mass_Da": 19.0, "depth_of_the_F_under_the_highest_atom_Å": 0.0, "bonds_to_the_rest_Å": {"F–Si": [1.61]}, "Bader_charges_e": {"the_kicked_F": -0.84, "mean_of_the_atoms_that_hold_it": {"Si": 0.78}}, "the_slab's_gap_on_these_k_points_eV": 1.34}, "frozen_removal_energy": {"about": "The energy to take the kicked atoms far away with every atom frozen, theirs and the slab's, as single points on the r²SCAN structure. The slab and the free atoms are each neutral, and each the lowest that a few starting spins led to. The other methods start from r²SCAN's electronic states, and only rVV10 has long-range dispersion. Nothing relaxes, so it's more than a desorption energy.", "eV": {"r²SCAN": 5.72, "r²SCAN+rVV10": 5.77, "PBEsol": 6.1, "RPBE": 5.5, "HSE06": 5.6}, "the_methods": "agree that it costs energy", "spread_eV": 0.6, "spread_%_of_r²SCAN's": 10.4, "moments_in_r²SCAN_μB": {"free F": 1, "the slab that is left": 1.0}}, "trials_in_r²SCAN": [{"kick_eV": 6.427, "outcome": "F comes clear, but would fall back", "after_fs": 111, "steps_calculated": 50, "highest_rise_Å": 2.91, "kinetic_energy_along_the_normal_eV": 0.05, "binding_that_remains_eV": 0.35, "spare_eV": -0.31, "gained_by_changes_of_spin_state_eV": 0.03, "drift_of_the_total_energy_%_of_the_kick": 0.2}, {"kick_eV": 6.78, "outcome": "F leaves", "after_fs": 70, "steps_calculated": 39, "highest_rise_Å": 2.88, "kinetic_energy_along_the_normal_eV": 0.58, "binding_that_remains_eV": 0.38, "spare_eV": 0.16, "gained_by_changes_of_spin_state_eV": 0.01, "drift_of_the_total_energy_%_of_the_kick": 0.5}, {"kick_eV": 8.312, "outcome": "F leaves", "after_fs": 48, "steps_calculated": 33, "highest_rise_Å": 2.94, "kinetic_energy_along_the_normal_eV": 2.35, "binding_that_remains_eV": 0.34, "spare_eV": 1.99, "gained_by_changes_of_spin_state_eV": 0.14, "drift_of_the_total_energy_%_of_the_kick": 0.3}], "the_slowest_flight_that_left": {"about": "In r²SCAN, after the kick of 6.78 eV. The rise, the kinetic energy and the pull are along the normal, for the centre of mass of the kicked atoms with any ligands that hung on them, less any that have broken away. Their moment is that within the PAW spheres, which hold only part of it.", "columns": ["fs", "rise_Å", "kinetic_energy_eV", "the_cell's_potential_energy_eV", "pull_back_eV_per_Å", "moment_μB"], "rows": [[6.83, 0.53, 4.98, 1.76, 4.33, 0.0], [15.27, 1.06, 2.97, 3.56, 3.2, 0.0], [24.36, 1.5, 1.8, 4.61, 2.01, 0.37], [38.66, 2.03, 1.02, 5.49, 1.0, 0.55], [57.01, 2.56, 0.68, 5.91, 0.35, 0.59]], "hardest_pull_eV_per_Å": 4.33, "at_a_rise_of_Å": 0.53, "as_F_comes_clear": {"angle_from_the_normal_deg": 0, "kinetic_energy_of_its_sideways_motion_eV": 0.0, "kinetic_energy_of_the_slab_eV": 0.26, "largest_move_of_an_atom_of_the_slab_Å": 0.55}}, "least_energy_of_a_particle_that_could_give_the_kick": {"about": "By the kinematics of one elastic head-on collision, from the r²SCAN threshold. They hold only for one direct hit from behind the atom, as by an electron that has crossed a thin foil, and aren't thresholds for a plasma's ions.", "an_ion_eV": {"He": 11.6, "Ne": 6.66, "Ar": 7.62, "Kr": 11.0, "Xe": 15.1}, "an_electron_keV": 54.7}, "tests_of_the_method": {"The frozen removal energy in r²SCAN on a Γ-centred 3×3 mesh": {"eV": 5.72, "difference_eV": 0.0, "difference_%": 0.0}}, "structure": {"about": "In Å, with atoms counted from 0.", "cell": [[11.531, 0.0, 0.0], [-5.766, 9.986, 0.0], [0.0, 0.0, 24.1]], "symbols": ["Si", "Si", "Si", "Si", "Si", "Si", "Si", "Si", "Si", "Si", "Si", "Si", "Si", "Si", "Si", "Si", "Si", "Si", "Si", "Si", "Si", "Si", "Si", "Si", "Si", "Si", "Si", "Si", "Si", "Si", "Si", "Si", "Si", "Si", "Si", "Si", "Si", "Si", "Si", "Si", "Si", "Si", "Si", "Si", "Si", "Si", "Si", "Si", "Si", "Si", "Si", "Si", "Si", "Si", "H", "H", "H", "H", "H", "H", "H", "H", "H", "F", "F", "F", "F", "F", "F", "F", "F", "F"], "positions": [[1.922, 7.767, 3.495], [5.766, 1.11, 3.495], [3.844, 4.438, 3.495], [5.766, 7.767, 3.495], [9.609, 1.11, 3.495], [7.687, 4.438, 3.495], [-1.922, 7.767, 3.495], [1.922, 1.11, 3.495], [0.0, 4.438, 3.495], [0.0, 6.658, 4.28], [3.844, 0.0, 4.28], [1.922, 3.329, 4.28], [3.844, 6.658, 4.28], [7.687, 0.0, 4.28], [5.766, 3.329, 4.28], [-3.844, 6.658, 4.28], [0.0, 0.0, 4.28], [-1.922, 3.329, 4.28], [3.844, 6.657, 6.629], [7.689, -0.001, 6.628], [5.766, 3.328, 6.628], [-3.843, 6.656, 6.628], [-5.765, 9.984, 6.628], [-1.921, 3.328, 6.628], [0.001, 6.657, 6.628], [3.845, -0.001, 6.628], [1.922, 3.328, 6.628], [1.923, 5.546, 7.413], [0.002, 8.876, 7.414], [3.844, 2.218, 7.414], [5.767, 5.547, 7.414], [3.845, 8.875, 7.415], [7.688, 2.218, 7.413], [-1.92, 5.547, 7.414], [-3.842, 8.876, 7.413], [0.001, 2.218, 7.413], [5.766, 5.547, 9.77], [3.845, 8.876, 9.771], [7.688, 2.218, 9.769], [-1.921, 5.547, 9.77], [-3.843, 8.876, 9.767], [0.001, 2.218, 9.768], [1.923, 5.547, 9.768], [0.001, 8.876, 9.77], [3.844, 2.218, 9.77], [3.844, 4.437, 10.523], [1.923, 7.765, 10.523], [5.766, 1.109, 10.523], [7.689, 4.437, 10.523], [5.768, 7.766, 10.523], [9.611, 1.109, 10.523], [0.002, 4.436, 10.523], [-1.921, 7.767, 10.522], [1.922, 1.108, 10.522], [1.922, 7.767, 2.0], [5.766, 1.11, 2.0], [3.844, 4.438, 2.0], [5.766, 7.767, 2.0], [9.609, 1.11, 2.0], [7.687, 4.438, 2.0], [-1.922, 7.767, 2.0], [1.922, 1.11, 2.0], [0.0, 4.438, 2.0], [3.844, 4.437, 12.135], [1.923, 7.762, 12.135], [5.767, 1.111, 12.135], [7.69, 4.435, 12.135], [5.772, 7.766, 12.135], [9.611, 1.112, 12.135], [0.005, 4.434, 12.134], [-1.922, 7.767, 12.134], [1.921, 1.107, 12.134]], "held_atoms": [0, 1, 2, 3, 4, 5, 6, 7, 8, 9, 10, 11, 12, 13, 14, 15, 16, 17, 54, 55, 56, 57, 58, 59, 60, 61, 62], "kicked_atoms": [63], "direction_of_the_kick": [0, 0, 1], "moves_of_over_0.2_Å_by_the_end_of_the_trial_at_6.78_eV": {"Si 36": [-0.12, -0.07, 0.2], "Si 42": [0.13, -0.07, 0.2], "Si 44": [0.0, 0.14, 0.2], "Si 45": [0.0, 0.0, 0.55], "F 63": [-0.01, 0.0, 2.88]}}, "run_times": ["r²SCAN relaxation in VASP (72 atoms): 260 s on 32 vCPUs (AMD EPYC).", "single point in VASP (r²SCAN), 7 runs (71 to 72 atoms): 78 to 503 s each on 32 vCPUs (AMD EPYC, Intel Xeon).", "single points of a free atom or molecule in VASP, in several spin states (r²SCAN) (1 atoms): 45 s on 16 vCPUs (AMD EPYC).", "a leg of a r²SCAN trajectory in VASP, 5 runs (72 atoms): 1,297 to 4,690 s each on 32 vCPUs (AMD EPYC, Intel Xeon).", "single points in VASP (r²SCAN, r²SCAN+rVV10, PBEsol, RPBE), 2 runs (71 to 72 atoms): 154 to 201 s each on 32 vCPUs (AMD EPYC).", "single points of a free atom or molecule in VASP, in several spin states (r²SCAN, r²SCAN+rVV10, PBEsol, RPBE) (1 atoms): 59 s on 16 vCPUs (AMD EPYC).", "r²SCAN single point in VASP, with Bader's charges by critic2 (72 atoms): 101 s on 32 vCPUs (AMD EPYC).", "single points in VASP (r²SCAN, HSE06), 2 runs (71 to 72 atoms): 927 to 2,864 s each on 32 vCPUs (AMD EPYC).", "single points of a free atom or molecule in VASP, in several spin states (r²SCAN, HSE06) (1 atoms): 47 s on 16 vCPUs (AMD EPYC)."]}